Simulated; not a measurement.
{"formula": "Ni9InGe2", "space_group": "P4/mmm", "property": "plasma frequency and Fermi velocity", "method": {"name": "r²SCAN", "program": "The DFT code and BoltzTraP2 26.3.1", "known_error": "In our tests on 28 metals, its plasma frequencies missed the measured ones by 13% in the median and were mostly too high, most of all in the magnets Fe and FeSn, at 1.7 and 2.6 times the measured."}, "notes": ["BoltzTraP2 interpolated the bands from 945 irreducible k-points. The sums over the Fermi surface are at 300 K, without spin–orbit coupling. The plasma frequency is Drude's, unscreened. All electrons are taken to have one mean free path λ, which isn't calculated. Correlations that make electrons heavier are left out.", "These are the figures of the magnetic order that is given, and can change much with that order."], "caution": "The crystal's structure or ground state is in some doubt; see the notes after the results.", "structure": {"cell": {"a": 3.593, "c": 10.749}, "sites": [["Ni", "1a", 0, 0, 0], ["Ni", "2e", 0, 0.5, 0.5], ["Ni", "2g", 0, 0, 0.3401], ["Ni", "4i", 0, 0.5, 0.1797], ["In", "1c", 0.5, 0.5, 0], ["Ge", "2h", 0.5, 0.5, 0.3365]], "relaxed_in": "r²SCAN", "starting_structure": "a calculated one from the Alexandria database"}, "values": {"plasma_frequency_eV": 2.37, "rms_fermi_velocity_1e5_m_per_s": 1.83, "resistivity_times_mean_free_path_1e-16_ohm_m2": 20.1, "lowest_plasma_frequency_eV": 2.01, "highest_plasma_frequency_eV": 2.54, "resistivity_times_mean_free_path_along_best_axis_1e-16_ohm_m2": 17.7, "resistivity_times_mean_free_path_along_worst_axis_1e-16_ohm_m2": 28.0, "spin_polarisation_of_current_percent": 19}, "ground_state": {"method": "r²SCAN", "program": "dft", "energy_above_hull_meV_per_atom": 29, "magnetic_order": "ferromagnetic", "kind_of_order_is_decided_in_this_method": false}, "notes_on_the_results": {"notes": ["The plasma frequency is 2.54 eV in the ab plane and 2.01 along c, with a root mean square of 2.37.", "The resistivity times λ is 17.7 × 10⁻¹⁶ Ω m² in the ab plane and 28.0 along c, with a harmonic mean of 20.1.", "The mean plasma frequency is 1.83 eV for the majority spin and 1.51 eV for the minority spin, which add in squares. In these sums the two spins have 0.10 and 0.64 states per eV and atom, with root-mean-square velocities of 3.88 and 1.25 × 10⁵ m/s. With one relaxation time, the current's spin polarisation is 19%, in favour of the majority spin.", "The remaining notes are on the crystal's structure and ground state.", "The magnetic order is undecided, since the lowest states are too close to rank with confidence. DFT often gives a metal weak moments that the real one lacks, so this one's may not be real."]}, "run_times": {"this_property": ["r²SCAN single point with band energies, 9 runs (12 atoms, 784 k-points, spin-polarised): from 20 s (bands at 60 k-points) to 50 s (bands at 320 k-points) on 16 vCPUs (AMD EPYC), summing to 5.1 min.", "BoltzTraP2, band interpolation and Boltzmann transport, 4 runs (12 atoms): from 7 s (24 bands, 60 irreducible k-points) to 14 s (25 bands, 945 irreducible k-points) on 4 vCPUs (AMD EPYC), summing to 37 s.", "Together these used 84 vCPU-minutes."]}}